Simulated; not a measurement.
{"formula": "HoMnO3", "space_group": "P6_3cm", "property": "relaxed structure and ground state", "method": {"name": "r²SCAN", "program": "VASP 6.6.1", "in_general": "The crystal is relaxed with density functional theory in VASP, a plane-wave PAW code, using r²SCAN, a meta-GGA functional, with spin. DFT starts from a learned potential's guess (PET-MAD or PET-OMat) where that lies near the starting structure, and from the starting structure too where the guess goes far. A few collinear magnetic orders are tried wherever a moment survives, and the relaxation keeps the starting symmetry unless such an order lowers it. All this is at 0 K, for perfectly ordered crystals, without zero-point energy, spin–orbit coupling, a Hubbard U or long-range dispersion forces. VASP gives the energies, forces and stresses, and our own optimiser moves the atoms and the cell, with the stress corrected for the finite cutoff.", "caveats": ["Holding 4f in the core leaves false steps in formation energy. Beyond La's own error against measurement, our sesquioxides in plain r²SCAN are bound too weakly by 0.4 eV for each Pr, 0.2 for Nd and 0.1 for Sm, Gd or Lu, and too strongly by 0.1 for Tb to Er and 0.25 for Tm.", "The steps are smaller in halides and alloys. The energy above competing phases mostly cancels these steps. A frozen 4f shell overstates the lanthanides' contraction. In our r²SCAN tests against measured cells, insulators' volumes were typically 2% too large with Pr or Nd and 1 to 2% too small with Dy to Tm, against 0.5% too large with Y, La or Lu.", "Our PAW files hold the 4f electrons of Ho in the core, as those of a trivalent ion, so its 4f moments and levels are left out unless a method treats that shell by name."]}, "notes": ["Ho is calculated as trivalent, with its 4f electrons held in the core, so their moment and levels are left out.", "Holding 4f in the core leaves false steps in formation energy. Beyond La's own error against measurement, our sesquioxides in plain r²SCAN are bound too weakly by 0.4 eV for each Pr, 0.2 for Nd and 0.1 for Sm, Gd or Lu, and too strongly by 0.1 for Tb to Er and 0.25 for Tm. The steps are smaller in halides and alloys. The energy above competing phases mostly cancels these steps. A frozen 4f shell overstates the lanthanides' contraction. In our r²SCAN tests against measured cells, insulators' volumes were typically 2% too large with Pr or Nd and 1 to 2% too small with Dy to Tm, against 0.5% too large with Y, La or Lu."], "values": {"volume_Å3_per_atom": 12.21, "density_g_per_cm3": 7.29, "band_gap_eV": 1.01, "least_direct_gap_eV": 1.01, "magnetic_order_without_4f_moments": "ferrimagnetic", "net_spin_moment_without_4f_moments_μB_per_formula_unit": 1.33, "largest_atomic_spin_moment_without_4f_moments_μB": 3.18}, "structure": {"cell": {"a": 6.086, "c": 11.415}, "sites": [["Ho", "2a", 0, 0, 0], ["Ho", "4b", "1/3", "2/3", 0.0462], ["Mn", "6c", 0.3338, 0, 0.2765], ["O", "2a", 0, 0, 0.2999], ["O", "4b", "1/3", "2/3", 0.2568], ["O", "6c", 0.3053, 0, 0.1132], ["O", "6c", 0.3608, 0, 0.4394]], "relaxed_in": "r²SCAN", "starting_structure": "a measured one from the Crystallography Open Database", "before_relaxation": {"space_group": "P6_3cm", "cell": {"a": 6.141, "c": 11.412}, "sites": [["Ho", "2a", 0, 0, 0], ["Ho", "4b", "1/3", "2/3", 0.0425], ["Mn", "6c", 0.3224, 0, 0.2731], ["O", "2a", 0, 0, 0.2968], ["O", "4b", "1/3", "2/3", 0.2561], ["O", "6c", 0.3054, 0, 0.1131], ["O", "6c", 0.3567, 0, 0.4405]]}}, "measured": ["Measured at an unlisted temperature: a = 6.141 Å and c = 11.412 Å (Muñoz et al., Chemistry of Materials 13, 1497, 2001; COD 4002323). The relaxed volume is 1.8% smaller. In the measured cell, the relaxed fractional coordinates put every atom within 0.08 Å of its measured place."], "notes_on_the_results": {"notes": ["Relaxed HoMnO₃: space group P6_3cm, 30 atoms in the primitive cell, 12.21 Å³ per atom, 7.29 g/cm³", "Neighbours: Ho1 and Ho2 have 7 O at 2.25 to 2.40 Å. Mn has 5 O (2 at 1.87, 2 at 2.04 and 1 at 2.05 Å) [MnO₅ trigonal bipyramid]. O1 and O2 have 3 Mn at 2.04 to 2.05 Å and 1 Ho at 2.28 to 2.40 Å. O3 and O4 have 1 Mn at 1.87 Å and 3 Ho at 2.25 to 2.30 Å. The shortest Ho–Mn distance is 3.26 Å, Mn–Mn 3.51 Å and Ho–Ho 3.51 Å.", "Formation energy: −3.072 eV per atom, from hcp Ho (space group P6_3/mmc; taken without spin, though weak 5d moments would lower it by about 20 meV per atom), antiferromagnetic δ-Mn (space group Im-3m, lower in r²SCAN than its usual form) and O₂ molecules.", "Magnetism: undecided, since the lowest states are too close to rank with confidence. One has opposed spins and no net moment, and the results here are for another, which is ferrimagnetic, with a net moment of 1.33 μB per formula unit (μ₀M = 0.255 T). Spins are opposed in 2/3 of the Mn–Mn pairs at 3.51 Å. The moments within atomic spheres, whose radii are about 0.4 of each atom's shortest bond and so grow with it, are Mn 3.18 and −3.11 μB. Ho's 4f moment is left out, since its 4f electrons are held in the core.", "This is the lowest state found from 11 collinear starts. On the structure relaxed from parallel spins, rougher runs with fewer k-points give the states these energies in meV per Mn, by the share of Mn–Mn pairs that are opposed: this order (2/3 at 3.53 Å and 4/9 at 6.05 Å), −42; 2/3 at 3.53 Å and 5/9 at 6.05 Å, −42; 2/3 at 3.53 Å and 2/3 at 6.05 Å, −41; 4/9 at 3.53 Å and 7/9 at 6.05 Å, −25; parallel, 0. With each relaxed and with the full k-points, this state lies 46 meV per Mn below parallel spins. The list leaves out further states, from −21 up. In the list, the state at 0 is a metal.", "Band gap (r²SCAN): 1.01 eV, direct, at Γ. Both edges belong to the majority spin."], "on_the_method": {"caveats": ["Its ground state is ferrimagnetic by opposed spins, unequal in size or number, on sites that are all alike in the starting structure."]}}, "run_times": {"this_calculation": ["The learned potential PET-OMat, first guess at the structure, which DFT may not use (30 atoms): 8 s on 4 vCPUs (AMD EPYC).", "VASP, r²SCAN single point, 2 runs (30 atoms, spin-polarised, light settings): 18 min (18 k-points) and 27 min (75 k-points) on 4 vCPUs (AMD EPYC).", "VASP, r²SCAN single point, 16 runs (spin-polarised): from 7.7 min (30 atoms, 75 k-points, light settings) to 1.9 h (60 atoms, 54 k-points) on 16 vCPUs, summing to 9.6 h.", "VASP, r²SCAN single point (30 atoms, 108 k-points, spin-polarised): 22 min on 32 vCPUs (AMD EPYC).", "The learned potential PET-OMat, finite-difference Hessian to precondition DFT's relaxation, 4 runs: from 12 s to 16 s (both of those: 30 atoms) on 4 vCPUs, summing to 57 s.", "VASP, r²SCAN relaxation, 3 runs (30 atoms, spin-polarised): from 16 min (18 k-points, 2 steps) to 59 min (75 k-points, 5 steps) on 16 vCPUs (AMD EPYC), summing to 1.8 h.", "VASP, r²SCAN relaxation (60 atoms, 16 k-points, spin-polarised, 3 steps): 74 min on 32 vCPUs (AMD EPYC).", "VASP, r²SCAN single point with band energies (30 atoms, 108 k-points, bands at 56 k-points, spin-polarised): 48 min on 32 vCPUs (AMD EPYC).", "Together these used 261 vCPU-hours."]}}